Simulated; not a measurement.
{"formula": "TiCo10B3", "space_group": "Fm-3m", "property": "Bader charges", "method": {"name": "r²SCAN, with Bader's analysis of the density", "program": "our DFT code", "known_error": "In our tests on over 100 crystals, our DFT code's and VASP's mean charges of an element differed by 0.01 e in the median, and by about 0.3 e at most, in perchlorates, where our DFT code's match a calculation with all the electrons."}, "notes": ["Sites are numbered by element in the order of the structure's list, and are given only where an element's atoms differ by 0.05 e or more.", "A Bader charge is not an oxidation state: in a salt it's usually smaller, and in an alloy it also counts how the atoms share the space.", "Our own script averages the atoms' charges, and gives any maximum of the density on a bond between two like atoms of a non-metal or metalloid to those atoms.", "Electrons between the atoms, as in an electride, count as an atom's unless the density has a maximum there.", "The remaining notes are on the crystal's structure and ground state.", "r²SCAN puts the magnetic metals Cr, Fe and Co too low in energy beside many of their compounds, so one that has been made can seem unstable, most of all where that element is among its competing phases.", "r²SCAN can give a metal moments that are too large, or that the real one lacks, and can choose the wrong order."], "structure": {"cell": {"a": 10.363}, "sites": [["Ti", "8c", 0.25, 0.25, 0.25], ["Co", "32f", 0.3825, 0.3825, 0.3825], ["Co", "48h", 0, 0.1703, 0.1703], ["B", "24e", 0.2745, 0, 0]], "relaxed_in": "r²SCAN", "starting_structure": "a calculated one from the Alexandria database"}, "values": {"mean_charges_e": {"Ti": 1.46, "Co": 0.0, "B": -0.49}, "charges_of_unlike_sites_e": {"Co1": -0.07, "Co2": 0.05}, "mean_basin_volumes_Å3": {"Ti": 9.1, "Co": 10.8, "B": 7.5}}, "ground_state": {"method": "r²SCAN", "program": "our DFT code", "energy_above_hull_meV_per_atom": 91, "magnetic_order": "ferromagnetic"}, "run_times": {"this_property": ["Our DFT code, r²SCAN single point with Bader charges (28 atoms, 7×7×7 k-mesh, spin-polarised): 1.7 min on 16 vCPUs (Intel Xeon)."]}}